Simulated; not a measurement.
{"formula": "SiC", "space_group": "R3m", "property": "point defect", "of": {"defect": "interstitial C"}, "method": {"name": "r²SCAN supercell at one k-point, searched from several starting structures in PBEsol, corrected for its size, and set against HSE06's band edges", "program": "VASP 6.6.1, with our DFT code for the band edges and the permittivity, and pydefect 0.10.1 for the correction", "known_error": "This sort of defect wasn't checked systematically, but donors' levels deeper than 0.1 eV were 0.4 eV from measured ones on average, and anion vacancies' 0.6 eV; formation energies were 0.5 eV off for Schottky and Frenkel pairs, nearly all in halides, and a like calculation of neutral oxygen vacancies was 0.8 eV off."}, "notes": ["Charges from +4 to −2 were calculated, in a supercell of 162 atoms whose images lie 9.2 Å apart. There, at one mean-value k-point, away from Γ, VASP relaxed 31 defect structures with PBEsol, and then, with r²SCAN, the best at each charge that the defect held. A relaxation stops, often at its first step in the second functional, once it is predicted to gain under 4 meV more in the first or 8 meV in the second, and that gain is counted. One that runs out of steps may have up to 50 meV left. The size correction (after Kumagai and Oba) uses a static permittivity of 9.8 to 10.3 by axis.", "Each charge's spin was chosen at a k-point that splits degenerate levels, and in PBEsol unless another came close there, so a higher one may be the true one. Only its likeliest places were calculated, so a lower one may have been missed. Only the nearest neighbours are listed, so longer bonds may be left out.", "The remaining notes are on the crystal's structure and ground state.", "The gap in r²SCAN is typically 20 to 30% too narrow, by our tests."], "caution": "Some of these results are doubtful; see the notes after them.", "values": {"stable_charges": null, "transition_levels": null, "formation_energy_with_fermi_level_at_valence_band_top_eV": null, "formation_energy_with_fermi_level_in_mid_gap_eV": null}, "structure": {"cell": {"a": 3.078, "c": 68.004}, "sites": [["Si", "3a", 0, 0, 0], ["Si", "3a", 0, 0, 0.0741], ["Si", "3a", 0, 0, 0.1482], ["Si", "3a", 0, 0, 0.2223], ["Si", "3a", 0, 0, 0.2963], ["Si", "3a", 0, 0, 0.4445], ["Si", "3a", 0, 0, 0.5926], ["Si", "3a", 0, 0, 0.7037], ["Si", "3a", 0, 0, 0.8519], ["C", "3a", 0, 0, 0.0278], ["C", "3a", 0, 0, 0.1019], ["C", "3a", 0, 0, 0.1759], ["C", "3a", 0, 0, 0.25], ["C", "3a", 0, 0, 0.3241], ["C", "3a", 0, 0, 0.4723], ["C", "3a", 0, 0, 0.6205], ["C", "3a", 0, 0, 0.7316], ["C", "3a", 0, 0, 0.8797]], "relaxed_in": "r²SCAN", "starting_structure": "a measured one from the Crystallography Open Database"}, "ground_state": {"method": "r²SCAN", "program": "our DFT code", "energy_above_hull_meV_per_atom": 0, "magnetic_order": "none"}, "notes_on_the_results": {"notes": ["The band edges are HSE06's, by our DFT code, 2.9 eV apart. Aligned by the mean electrostatic potential, HSE06's valence-band top lies 0.49 eV below r²SCAN's, and its conduction-band bottom 0.03 eV above r²SCAN's, whose gap is 2.40 eV with the supercell's settings. Unless it is said below, a deep level stays put while those edges move, so its depth changes by that edge's shift.", "The defect's levels aren't settled, since at a charge of +3 a run didn't finish or didn't settle.", "The study goes on without counting those runs of the defect, so none of the numbers below is settled. That leaves no calculated state at a charge of +3, though one there may be stable. It may lie far lower, so any formation energy below may be far too high, and any charge beyond those that were calculated is a guess. As the Fermi level rises through the gap, the defect's charge goes from +2 to +1, then 0, then −1. (+2/+1) lies 0.90 eV above the valence-band top and 2.02 eV below the conduction-band bottom. (+1/0) lies 2.07 eV above the valence-band top and 0.85 eV below the conduction-band bottom. (0/−1) lies 2.43 eV above the valence-band top and 0.49 eV below the conduction-band bottom.", "At a charge of +2, it has 1 C at 1.28 Å. At a charge of +1, with one unpaired electron and 48% of the atoms' spin on one C, it has 1 C at 1.32 Å. At a charge of 0, it has 1 C at 1.36 Å, and one C atom has moved 0.7 Å away from it. At a charge of −1, with one unpaired electron and 58% of the atoms' spin on one C, it has 1 C at 1.41 Å and 1 Si at 1.70 Å.", "Formation energy, not settled: 6.24 eV with the Fermi level in mid-gap (3.88 eV at the valence-band top and 6.36 eV at the conduction-band bottom), under the conditions of growth that favour the defect most, with a chemical potential, counted from the element at 0 K, of 0.00 eV for C, in equilibrium with elemental C. Under the conditions that favour it least, it costs 0.60 eV more.", "At a charge of +2 the defect can capture an electron from the conduction-band bottom, which frees 2.02 eV. Its luminescence isn't settled, since its levels aren't, so these numbers are only for information. The atoms then move, by 1.1 amu^½ Å in mass-weighted distance, and give 0.43 eV to phonons, so the emission peaks at 1.59 eV. Of that relaxation, 0.04 eV is the correction for the cell's size, mostly for the ions' polarisation beyond it. The motion and its forces are only those within the cell. By the forces that set off that motion, the phonons' mean energy is 109 meV, and so the Huang–Rhys factor is 3.9. That makes the band 0.51 eV wide at half its height in the cold, and 0.52 eV at 300 K. The two states' parabolas cross 1.5 eV up, which is the classical barrier to capture without light. Any error in HSE06's gap passes into these energies.", "At a charge of +3 at least one starting structure didn't settle, or rearranged the whole cell, and is left out."]}, "run_times": {"this_property": ["Our DFT code, r²SCAN single point (18 atoms, 64 k-points): 4 s on 4 vCPUs (Intel Xeon 6975P-C).", "Our DFT code, HSE06 single point with band energies (18 atoms, 64 k-points, bands at 2 k-points): 58 s on 16 vCPUs (Intel Xeon).", "Our DFT code, r²SCAN single point with band energies (18 atoms, 100 k-points, bands at 4 k-points): 8 s on 4 vCPUs (AMD EPYC).", "Our DFT code, r²SCAN DFPT Γ-point phonons, permittivity and Born charges with their ground state (18 atoms, 64 k-points, further k-points of its own for the field's response): 91 s on 4 vCPUs (Intel Xeon 6975P-C).", "pydefect, finite-size charge corrections, 31 runs: 2 to 5 s each on 4 vCPUs, summing to 92 s.", "Its runs, timed or not, include those on the perfect crystal, and any on an element, but not those behind its hull of competing phases."]}}